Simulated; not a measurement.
{"capacitor": "A film of polar (Pca2₁) Hf₀.₅Zr₀.₅O₂ (111), 6 cation planes thick, at the polar bulk's lattice, between N-ended MoN(0001) electrodes", "model": "It's a periodic stack at 0 K, which starts as one domain with abrupt, coherent interfaces, though the search may move their outermost anions. One slab of the electrode joins the film's top to the next image's bottom, which shorts the capacitor. The cell's area is 45.3 Å², each plane has 4 of the film's cations, and the electrodes are strained onto it. The alloy is one ordered arrangement, with the same composition in every layer, so its gap can differ from a random alloy's. Unless a change is named, the film starts stoichiometric, with each face ending in a whole plane of O, one for each outermost cation. Its polar axis is at about 55° to its normal. Polarisation is counted from the cubic fluorite's, with every O kept between its two planes of cations.", "method": "Plane-wave PAW DFT in VASP 6.6.1 at 520 eV, with 4 irreducible k-points, Gaussian smearing of 0.15 eV and no spin. For each face the learned potential PET-MAD proposed structures, from a basin-hopping search of the registry and the outermost atoms' places, at one orientation of the electrode. Where it found several low ones, they were ranked by three DFT steps each, in a film of 4 cation planes whose middle was held as in the bulk. The whole stack's atoms and its third cell vector were then relaxed in r²SCAN+rVV10, with PET-MAD proposing the steps. Every other method is a single point on that structure. A barrier is the distance from the Fermi level to the film's band edge, extrapolated to its outermost cations along the straight line of the electrostatic potential at its middle's atoms, whose slope is the field. In a polar (001) fluorite that line is fitted with a tail from each face, which falls to 31% a plane, so its field is the one that the middle would have without the faces' distortions. r²SCAN+rVV10's edges are those of a crystal that repeats the film's middle, on a Γ-centred mesh and without spin–orbit coupling. Each other method's edges are those, moved by its difference from r²SCAN+rVV10 in the bulk. r²SCAN+rVV10, PBEsol, LDA and RPBE, whose gaps are too small, are each self-consistent in the whole stack, as is TASK, whose gap is wider. The values with HSE06's edges keep r²SCAN+rVV10's potential and Fermi level in the stack. The polarisation is the Berry phase of the crystal that repeats the middle, and the displacement field adds the electrons' response to the film's field, by PBEsol's optical permittivity. A layer's offset is null where it lacks a fifth or more of the bulk's anions. A contact is a pair within 1.2 times the sum of its covalent radii, and isn't a bond where anions lie between two metals.", "known_errors": "These ideal interfaces miss our marks against measured ones, which are rough, oxidised and full of defects. Our 52 barriers with HSE06's edges are a mean of 0.6 eV (28%) off, counting three that we couldn't calculate as wholly wrong, and their changes between electrodes 0.47 eV (94%), with 71% of signs right. In GaN the Fermi level always came out too near the valence band, by up to 1.2 eV. In our own tests, HSE06 in the whole stack differed from its edges alone by a mean of 0.15 eV, and by up to 0.7 (25%). An electrode twice as thick moved two stacks' barriers by up to 0.07 eV (3%), and Quantum ESPRESSO matched VASP's PBEsol barriers to a mean of 0.01 eV (under 1%). The barriers' changes on switching also miss our mark. Eight are a mean of 0.7 eV (130%) from measured ones, which is worse than guessing no change. SrRuO₃'s screening length on BaTiO₃ is 2.1 and 3.4 times two measured ones. An electrode twice as thick moved two stacks' changes by 0.05 eV (14 and 10%). Faces of nearly the same energy can have very different barriers, and the search can miss a lower one. Between HfO₂, Hf₀.₅Zr₀.₅O₂ and ZrO₂ on one electrode, beyond the usual shift between those films, 30% of the barriers differed by over 0.25 eV (14% of their mean), and the worst by 2.5 eV, which can reverse the change on switching. So such a difference may come from the face that was found, and not from the film or electrode.", "doubts": ["The electrode is strained by up to 5.4%.", "Some of these results are doubtful; see the notes after them."], "the_film's_bulk": {"lattice": "stress-free", "atoms_in_its_cell": 12, "that_cell's_r²SCAN+rVV10_edges_A": [5.245, 5.035, 5.057], "angles_deg": [90.0, 90.0, 90.0], "gaps_eV": {"r²SCAN+rVV10": 4.59, "PBEsol": 4.03, "LDA": 3.97, "RPBE": 4.14, "TASK": 5.33, "HSE06": 5.75}, "the_polar_phase's_r²SCAN+rVV10_polarisation_across_the_film_uC_per_cm2": 31.9, "its_PBEsol_optical_permittivity": 5.31}, "the_electrodes": {"crystal": "NiAs-type MoN", "face": "N-ended MoN(0001)", "r²SCAN+rVV10_bulk_a_b_c_A": [2.852, 2.852, 5.681], "principal_strains_to_fit_the_film_percent": [-2.9, -5.4], "atomic_planes": 7, "atoms_in_its_first_plane": {"N": 7}}, "on_switching": {"about": "The downward state is the upward one inverted. Each polarity has its own lowest interfaces, so these include any change in their bonding or registry, which a real electrode may not follow. The effective screening length is ε₀ times the barrier's change over the displacement field's, and is negative where that bonding outweighs the imperfect screening.", "either_electrode": {"electron_barrier_with_the_polarisation_pointing_away_less_towards_it_eV": {"the_methods_agree_in_sign": "yes"}}}, "polarised_upwards": {"outcome": "It stays polar, with 84% of the bulk's polarisation across its middle.", "between_the_outermost_cation_planes_A": 14.76, "barriers_at_the_bottom_and_top_eV": {"HSE06's edges on r²SCAN+rVV10's line-up": {"for_electrons": [3.52, 3.23], "for_holes": [2.21, 2.5]}, "r²SCAN+rVV10": {"for_electrons": [3.09, 2.81], "for_holes": [1.48, 1.76]}, "PBEsol": {"for_electrons": [2.64, 2.42], "for_holes": [1.36, 1.59]}, "LDA": {"for_electrons": [2.6, 2.39], "for_holes": [1.35, 1.56]}, "RPBE": {"for_electrons": [2.72, 2.49], "for_holes": [1.39, 1.63]}, "TASK": {"for_electrons": [3.62, 3.3], "for_holes": [1.68, 2.0]}, "PBEsol_on_a_finer_k-mesh": {"for_electrons": [2.65, 2.42], "for_holes": [1.36, 1.58]}}, "r²SCAN+rVV10_in_the_middle": {"upward_polarisation_of_its_structure_at_no_field_uC_per_cm2": 27.0, "upward_displacement_field_uC_per_cm2": 26.0, "strain_across_the_film_percent": 0.1}, "r²SCAN+rVV10_cation_planes_from_the_bottom": {"height_A": [0.0, 2.95, 5.9, 8.86, 11.82, 14.76], "cations'_offset_above_their_layer's_anions_A": [0.06, 0.14, 0.15, 0.15, 0.15, 0.24], "that_offset_in_the_bulk_A": [0.17, 0.17, 0.17, 0.17, 0.17, 0.17], "states_at_the_Fermi_level_per_eV_and_cation": [0.016, 0.0013, 7.7e-05, 1.4e-05, 0.00018, 0.004], "cations'_mean_Bader_charge_e": [2.66, 2.68, 2.68, 2.67, 2.67, 2.64]}, "r²SCAN+rVV10_interfaces": {"bottom": {"outermost_cations_to_the_electrode's_first_plane_A": 2.48, "that_plane's_buckling_A": 0.15, "outermost_non-metals'_heights_beyond_those_cations_A": {"O": [0.22, 0.4, 1.09, 1.17]}, "contacts_from_the_film_to_the_electrode": [{"pair": "O–N", "per_nm2": 4.4, "shortest_and_mean_A": [1.33, 1.34]}, {"pair": "Zr–N", "per_nm2": 4.4, "shortest_and_mean_A": [2.42, 2.5]}, {"pair": "Hf–N", "per_nm2": 2.2, "shortest_and_mean_A": [2.46, 2.46]}, {"pair": "Hf–Mo", "per_nm2": 2.2, "shortest_and_mean_A": [3.62, 3.62]}, {"pair": "Zr–Mo", "per_nm2": 4.4, "shortest_and_mean_A": [3.86, 3.86]}], "Bader_charge_of_the_electrode's_nearer_half_e_per_nm2": -1.84, "outermost_non-metals'_mean_Bader_charges_e": {"O": -1.05}, "search": "PET-MAD relaxed 192 structures, and DFT tried 4. In J/m² over the chosen one they had 0.00, 0.01, 0.01, 0.01 in r²SCAN+rVV10, roughly, and 0.00, 0.16, 0.16, 0.16 on PET-MAD."}, "top": {"outermost_cations_to_the_electrode's_first_plane_A": 2.17, "that_plane's_buckling_A": 0.18, "outermost_non-metals'_heights_beyond_those_cations_A": {"O": [-0.28, 0.11, 0.89, 0.92]}, "contacts_from_the_film_to_the_electrode": [{"pair": "O–N", "per_nm2": 4.4, "shortest_and_mean_A": [1.35, 1.36]}, {"pair": "Hf–N", "per_nm2": 4.4, "shortest_and_mean_A": [2.26, 2.3]}, {"pair": "Zr–N", "per_nm2": 8.8, "shortest_and_mean_A": [2.33, 2.55]}, {"pair": "Zr–Mo", "per_nm2": 6.6, "shortest_and_mean_A": [3.4, 3.66]}, {"pair": "Hf–Mo", "per_nm2": 8.8, "shortest_and_mean_A": [3.68, 3.76]}], "Bader_charge_of_the_electrode's_nearer_half_e_per_nm2": -3.4, "outermost_non-metals'_mean_Bader_charges_e": {"O": -1.07}, "search": "PET-MAD relaxed 192 structures, and DFT tried 2. In J/m² over the chosen one they had 0.00, 0.03 in r²SCAN+rVV10, roughly, and 0.00, 0.25 on PET-MAD."}}, "r²SCAN+rVV10_structure": {"formula": "O48Hf12Zr12N28Mo21", "cell_A": [[-3.486, 6.227, 0.0], [-7.27, 0.0, 0.0], [1.211, -0.464, 27.82]], "only_these_atoms_are_printed": "those from 0.7 Å inside the outermost cations' planes to 3.7 Å outside", "atoms_x_y_z_A": "Mo -5.20 1.03 -3.69; N -3.04 3.38 -2.56; N -5.09 5.17 -2.53; N -7.72 4.29 -2.50; N -5.68 2.56 -2.45; N -1.04 1.62 -2.45; N -9.78 6.04 -2.44; N -3.65 0.69 -2.41; O -7.74 4.35 -1.17; O -1.09 1.61 -1.09; O -3.42 4.23 -0.40; O -5.64 1.24 -0.22; Hf -3.47 6.19 -0.18; Zr -3.83 0.10 -0.07; Zr -5.23 3.23 0.01; O -5.56 5.37 0.01; Hf -9.01 3.27 0.24; O -3.34 1.98 0.55; O -5.05 5.44 14.12; O -8.61 3.55 14.48; Hf -6.77 4.39 14.68; Zr -3.16 4.37 14.70; Hf -4.95 1.36 14.79; Zr -0.94 1.33 14.86; O -6.58 0.14 14.87; O -2.96 1.68 15.64; O -4.96 3.45 15.68; N -6.97 5.26 16.85; N -7.55 2.58 16.88; N -9.66 4.38 16.90; N -4.40 6.20 16.91; N -5.47 0.90 16.94; N -2.92 1.72 17.00; N -4.95 3.50 17.03; Mo -8.06 4.09 18.16; Mo -10.09 5.90 18.18; Mo -5.45 5.02 18.23; Mo -1.35 1.44 18.24; Mo -3.99 0.52 18.24; Mo -6.03 2.32 18.27; Mo -3.39 3.23 18.28"}}, "notes_on_the_results": {"doubts": ["In this stack, the bottom electrode's plane 1, counted from the film, slid over the next by 1.6 Å, out of its crystal's stacking.", "In this stack, the top electrode's plane 1, counted from the film, slid over the next by 1.6 Å, out of its crystal's stacking."]}, "run_times": ["r²SCAN+rVV10 relaxation of the film's bulk crystal in VASP (12 atoms): 830 s on 32 vCPUs (AMD EPYC).", "r²SCAN+rVV10, PBEsol, LDA, RPBE, TASK band edges of the film's bulk crystal in VASP (12 atoms): 117 s on 32 vCPUs (AMD EPYC).", "HSE06 band edges of the film's bulk crystal in VASP (12 atoms): 3,415 s on 32 vCPUs (AMD EPYC).", "r²SCAN+rVV10 Berry phases and PBEsol optical permittivity of the film's bulk crystal in VASP (12 atoms): 938 s on 32 vCPUs (AMD EPYC).", "r²SCAN+rVV10 relaxation of an electrode's bulk crystal in VASP (4 atoms): 337 s on 16 vCPUs (Intel Xeon).", "search for an interface's structure with the learned potential PET-MAD, 2 runs (85 atoms): 447 to 609 s each on 32 vCPUs (AMD EPYC, Intel Xeon).", "first relaxation of a capacitor with the learned potential PET-MAD, 6 runs (97 to 121 atoms): 20 to 24 s each on 8 vCPUs (Intel Xeon).", "r²SCAN+rVV10 relaxation of a capacitor in VASP, with steps from PET-MAD, 7 runs (97 to 121 atoms): 1,050 to 3,260 s each on 32 vCPUs (AMD EPYC, Intel Xeon).", "r²SCAN+rVV10 single point of a capacitor in VASP, with Bader charges by critic2 (121 atoms): 892 s on 32 vCPUs (Intel Xeon).", "PBEsol, LDA, RPBE single points of a capacitor in VASP (121 atoms): 896 s on 32 vCPUs (Intel Xeon).", "PBEsol single point of a capacitor in VASP (121 atoms): 879 s on 32 vCPUs (AMD EPYC).", "r²SCAN+rVV10 single point of a capacitor with spin in VASP (121 atoms): 1,330 s on 32 vCPUs (AMD EPYC).", "TASK single point of a capacitor in VASP (121 atoms): 903 s on 32 vCPUs (AMD EPYC).", "r²SCAN+rVV10 band edges and Berry phase of a crystal that repeats the film's middle in VASP (12 atoms): 84 s on 32 vCPUs (AMD EPYC)."]}